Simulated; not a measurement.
{"material": "amorphous Mg₀.₆Zr₀.₄O₁.₄ on Ga₂AsP", "family": "amorphous insulators on silicon, germanium and other cubic channels", "design": {"channel": "Ga2AsP", "host": "Mg", "guest": "Zr", "share": 0.4, "nitrogen": 0}, "what": "one cell of amorphous Mg₀.₆Zr₀.₄O₁.₄", "formula": "Mg28Zr19O66", "method": "Quenched from the melt with the learned potential PET-MAD, which also gave the vibrations, and relaxed with its cell in r²SCAN (our DFT code). The gap with vibrations is from one snapshot, so its difference from the gap at rest is noisy. A gap is at Γ. It passes over one filled level for every 20 anions, and up to as many empty ones that are spread over fewer than ten atoms. The optical permittivity is from r²SCAN in VASP.", "check_against_measurements": {"summary": "This method failed its check, against internal photoemission from one group on 12 channels and photoemission from seven groups on silicon. Between channels, a change in the insulator's conduction edge over the channel's valence edge was 0.68 eV off (root mean square), where 0.5 was allowed and predicting no change gives 0.70. A change of insulator was 0.69 eV off for electrons, against 0.64, and 0.87 for holes, against 0.92. Without silica, both were about twice as far off as predicting no change. Against internal photoemission, the conduction edges of insulators other than silica lay 0.5 eV too low on silicon, on average, and 0.5 eV too high on germanium. Barriers for holes were 0.7 eV too high on average, and Al₂O₃'s and HfO₂'s on silicon 0.9 to 2.3 eV too high. Nine of the alloy channels weren't compared, SiGe among them. The channel's gap, which the barrier for electrons subtracts, is unchecked, as are the density, the permittivity and the bonds.", "properties": {}}, "caveats": ["By our own rule, a cell is partly crystallised if its cations' strongest Bragg peak is over half a perfect crystal's. Glassy ones have 0.15 to 0.4 of it, and some lie between.", "The hybrid's gaps of these glasses can miss those of real films by about 2 eV either way. Silica's is 9.9 eV against a measured 8.9 (Afanas'ev and Stesmans, 2000)."], "quench_ps": 14.4, "partly_crystallised": false, "density_g_cm3": 3.899, "optical_permittivity_zz": 3.412, "gap_ev": {"r2scan": 4.108, "hse06": 5.12, "dielectric_dependent_pbe0": 6.25, "dielectric_dependent_pbe0_with_vibrations": 6.049}, "cations": {"Mg": {"anions_around": 4.821, "median_bond_angstrom": 2.034}, "Zr": {"anions_around": 5.737, "median_bond_angstrom": 2.086}}, "largest_force_left_ev_angstrom": 0.032, "structure_from_learned_potential": {"lattice_angstrom": [[11.398, 0.0, 0.0], [0.0, 11.398, 0.0], [0.0, 0.0, 11.398]], "sites_fractional": [["O", 0.9549, 0.7654, 0.5974], ["O", 0.6511, 0.4018, 0.0178], ["O", 0.5289, 0.2738, 0.7241], ["Mg", 0.2318, 0.2313, 0.206], ["O", 0.7846, 0.068, 0.5354], ["Zr", 0.5857, 0.1344, 0.8013], ["Mg", 0.8145, 0.6469, 0.1103], ["O", 0.2938, 0.3597, 0.3048], ["Zr", 0.4804, 0.0568, 0.2713], ["Zr", 0.0231, 0.1445, 0.0424], ["Zr", 0.1771, 0.6509, 0.0989], ["O", 0.4463, 0.2095, 0.187], ["O", 0.0428, 0.2253, 0.2149], ["O", 0.7427, 0.7161, 0.7067], ["O", 0.4591, 0.4958, 0.6214], ["Zr", 0.9185, 0.9527, 0.5205], ["Mg", 0.5456, 0.8866, 0.8241], ["Zr", 0.2279, 0.0889, 0.4771], ["O", 0.4426, 0.0403, 0.8437], ["Zr", 0.9789, 0.8659, 0.0603], ["O", 0.1641, 0.481, 0.5492], ["Mg", 0.9616, 0.5117, 0.9591], ["Mg", 0.9864, 0.5804, 0.268], ["Mg", 0.3965, 0.2833, 0.4233], ["O", 0.9245, 0.9351, 0.3422], ["O", 0.7976, 0.2921, 0.3415], ["O", 0.4781, 0.8116, 0.9807], ["O", 0.8526, 0.6653, 0.341], ["Mg", 0.6151, 0.3731, 0.6196], ["O", 0.6154, 0.0666, 0.3857], ["O", 0.6353, 0.6509, 0.0455], ["O", 0.8477, 0.4138, 0.8752], ["Mg", 0.2511, 0.39, 0.97], ["O", 0.2245, 0.9433, 0.5743], ["O", 0.3992, 0.1126, 0.4273], ["O", 0.6403, 0.6124, 0.5083], ["Zr", 0.3184, 0.8278, 0.6704], ["O", 0.1021, 0.0776, 0.9018], ["Mg", 0.4274, 0.4082, 0.7729], ["O", 0.4758, 0.7702, 0.7195], ["O", 0.6064, 0.9922, 0.6878], ["Mg", 0.1169, 0.0118, 0.7402], ["O", 0.2461, 0.9035, 0.8073], ["O", 0.509, 0.5397, 0.8667], ["O", 0.0228, 0.5954, 0.7775], ["Zr", 0.8021, 0.6665, 0.5134], ["Mg", 0.1914, 0.589, 0.8223], ["Mg", 0.306, 0.8572, 0.9622], ["Mg", 0.7946, 0.8277, 0.3019], ["O", 0.9903, 0.3054, 0.6631], ["O", 0.1635, 0.5669, 0.2547], ["O", 0.949, 0.0115, 0.6958], ["Zr", 0.4534, 0.7609, 0.3259], ["O", 0.3916, 0.2805, 0.9187], ["Mg", 0.5275, 0.5045, 0.4562], ["Mg", 0.7665, 0.2806, 0.9366], ["O", 0.3098, 0.0183, 0.0398], ["O", 0.6115, 0.0022, 0.1529], ["Zr", 0.1612, 0.3214, 0.6627], ["Zr", 0.6234, 0.9521, 0.5206], ["O", 0.6842, 0.9337, 0.926], ["O", 0.2909, 0.6718, 0.9407], ["Zr", 0.6961, 0.5267, 0.8998], ["O", 0.1308, 0.5154, 0.9884], ["Mg", 0.3342, 0.5152, 0.2492], ["Mg", 0.0283, 0.0681, 0.3048], ["O", 0.8078, 0.8211, 0.1257], ["O", 0.9566, 0.8502, 0.8838], ["O", 0.2175, 0.1623, 0.7228], ["O", 0.8912, 0.4915, 0.1329], ["O", 0.3657, 0.6729, 0.1717], ["Zr", 0.9008, 0.3358, 0.2161], ["O", 0.1919, 0.2411, 0.0334], ["Mg", 0.2293, 0.9572, 0.1762], ["O", 0.9921, 0.4248, 0.3503], ["Zr", 0.2865, 0.1198, 0.9046], ["O", 0.06, 0.0041, 0.145], ["O", 0.9992, 0.6923, 0.1224], ["Zr", 0.5024, 0.3084, 0.051], ["O", 0.8383, 0.6374, 0.9316], ["O", 0.4781, 0.8504, 0.4789], ["O", 0.6867, 0.4884, 0.7292], ["Zr", 0.9003, 0.7236, 0.7788], ["Mg", 0.3149, 0.5621, 0.5589], ["O", 0.2321, 0.2673, 0.5068], ["O", 0.3808, 0.9077, 0.2569], ["Mg", 0.8494, 0.9955, 0.8439], ["O", 0.8872, 0.022, 0.0113], ["Mg", 0.8538, 0.4204, 0.7027], ["O", 0.2095, 0.08, 0.2997], ["O", 0.7732, 0.1546, 0.8099], ["O", 0.3912, 0.4587, 0.0792], ["O", 0.0441, 0.0809, 0.4783], ["O", 0.2311, 0.6771, 0.6594], ["Mg", 0.8855, 0.378, 0.4755], ["Mg", 0.156, 0.4145, 0.3904], ["Mg", 0.7287, 0.0753, 0.05], ["Mg", 0.8643, 0.1715, 0.6592], ["O", 0.9, 0.528, 0.5686], ["Mg", 0.5776, 0.6293, 0.6772], ["O", 0.756, 0.8453, 0.4779], ["O", 0.2492, 0.4238, 0.7886], ["Zr", 0.4523, 0.6287, 0.0088], ["O", 0.3967, 0.5963, 0.397], ["O", 0.6087, 0.7828, 0.2588], ["O", 0.5556, 0.3374, 0.4551], ["Zr", 0.6309, 0.8436, 0.0743], ["Mg", 0.6931, 0.2142, 0.4478], ["O", 0.8607, 0.2331, 0.0689], ["O", 0.7711, 0.3062, 0.5857], ["Mg", 0.0592, 0.6092, 0.6044], ["O", 0.6169, 0.1853, 0.977], ["O", 0.1697, 0.8267, 0.0729]]}, "structure_after_r2scan": {"lattice_angstrom": [[11.144, 0.009, 0.054], [0.009, 11.648, 0.013], [0.054, 0.013, 11.384]], "sites_fractional": [["O", 0.9524, 0.7648, 0.6019], ["O", 0.6508, 0.4055, 0.0107], ["O", 0.5286, 0.2702, 0.7201], ["Mg", 0.2374, 0.2318, 0.2075], ["O", 0.7814, 0.0676, 0.5332], ["Zr", 0.5879, 0.1359, 0.7993], ["Mg", 0.8146, 0.6505, 0.1078], ["O", 0.2918, 0.3623, 0.3062], ["Zr", 0.4684, 0.0544, 0.2701], ["Zr", 0.0289, 0.1446, 0.0451], ["Zr", 0.1741, 0.655, 0.0982], ["O", 0.4415, 0.2093, 0.1907], ["O", 0.0454, 0.222, 0.22], ["O", 0.7414, 0.7005, 0.7183], ["O", 0.4572, 0.4896, 0.6196], ["Zr", 0.9163, 0.9515, 0.5232], ["Mg", 0.5437, 0.8884, 0.8229], ["Zr", 0.2276, 0.0894, 0.4808], ["O", 0.4464, 0.0436, 0.8506], ["Zr", 0.9767, 0.8708, 0.0641], ["O", 0.1629, 0.4743, 0.5553], ["Mg", 0.9617, 0.5082, 0.9612], ["Mg", 0.9847, 0.5825, 0.2703], ["Mg", 0.3984, 0.2815, 0.4195], ["O", 0.9268, 0.9312, 0.3463], ["O", 0.7886, 0.2965, 0.326], ["O", 0.4762, 0.8094, 0.9768], ["O", 0.8527, 0.6683, 0.3484], ["Mg", 0.6156, 0.3673, 0.6145], ["O", 0.6148, 0.0608, 0.3767], ["O", 0.6345, 0.6533, 0.0463], ["O", 0.8489, 0.4185, 0.87], ["Mg", 0.2523, 0.3919, 0.9733], ["O", 0.2192, 0.9476, 0.5769], ["O", 0.4048, 0.1134, 0.4355], ["O", 0.6376, 0.6132, 0.5093], ["Zr", 0.323, 0.824, 0.6577], ["O", 0.1059, 0.0736, 0.9034], ["Mg", 0.4332, 0.4077, 0.7751], ["O", 0.479, 0.77, 0.7187], ["O", 0.6005, 0.9954, 0.6851], ["Mg", 0.1256, 0.008, 0.7399], ["O", 0.2541, 0.8967, 0.7994], ["O", 0.5085, 0.5451, 0.861], ["O", 0.0264, 0.5994, 0.7774], ["Zr", 0.8011, 0.67, 0.5203], ["Mg", 0.1964, 0.5877, 0.8214], ["Mg", 0.3036, 0.8584, 0.9584], ["Mg", 0.7924, 0.8262, 0.306], ["O", 0.9949, 0.3006, 0.6817], ["O", 0.1623, 0.5765, 0.254], ["O", 0.9527, 0.0104, 0.6947], ["Zr", 0.4482, 0.7585, 0.3284], ["O", 0.3977, 0.2826, 0.9216], ["Mg", 0.5282, 0.5031, 0.4548], ["Mg", 0.7721, 0.2823, 0.9315], ["O", 0.3094, 0.0184, 0.0413], ["O", 0.5975, 0.9971, 0.1504], ["Zr", 0.1663, 0.3193, 0.6701], ["Zr", 0.6149, 0.9551, 0.5179], ["O", 0.6835, 0.9325, 0.9267], ["O", 0.2887, 0.6734, 0.9405], ["Zr", 0.6992, 0.5282, 0.8917], ["O", 0.1315, 0.516, 0.9928], ["Mg", 0.3296, 0.5162, 0.2502], ["Mg", 0.0271, 0.0683, 0.3067], ["O", 0.8047, 0.8237, 0.1281], ["O", 0.954, 0.8537, 0.8884], ["O", 0.2256, 0.1624, 0.727], ["O", 0.891, 0.4968, 0.1355], ["O", 0.3693, 0.6721, 0.172], ["Zr", 0.9069, 0.3403, 0.2098], ["O", 0.1954, 0.2421, 0.034], ["Mg", 0.2273, 0.9551, 0.1765], ["O", 0.9916, 0.4259, 0.3476], ["Zr", 0.2905, 0.1237, 0.9081], ["O", 0.0582, 0.0039, 0.15], ["O", 0.9954, 0.6982, 0.1244], ["Zr", 0.5054, 0.3102, 0.055], ["O", 0.8424, 0.6358, 0.9336], ["O", 0.4646, 0.8495, 0.4852], ["O", 0.6842, 0.4785, 0.7246], ["Zr", 0.9033, 0.7249, 0.7846], ["Mg", 0.3137, 0.5578, 0.5561], ["O", 0.2284, 0.2645, 0.5077], ["O", 0.3747, 0.9018, 0.2598], ["Mg", 0.8564, 0.0005, 0.8462], ["O", 0.8836, 0.0309, 0.0166], ["Mg", 0.8573, 0.4165, 0.6976], ["O", 0.2203, 0.0805, 0.2999], ["O", 0.7765, 0.155, 0.8057], ["O", 0.3932, 0.4595, 0.0792], ["O", 0.0406, 0.0842, 0.4779], ["O", 0.2331, 0.676, 0.6505], ["Mg", 0.8649, 0.393, 0.4595], ["Mg", 0.1521, 0.3981, 0.4027], ["Mg", 0.7149, 0.0647, 0.0434], ["Mg", 0.8706, 0.1714, 0.6532], ["O", 0.8987, 0.5276, 0.5648], ["Mg", 0.5718, 0.6228, 0.68], ["O", 0.7504, 0.846, 0.4858], ["O", 0.252, 0.4237, 0.7935], ["Zr", 0.4523, 0.6284, 0.0079], ["O", 0.3951, 0.5949, 0.3972], ["O", 0.607, 0.7841, 0.263], ["O", 0.5585, 0.3386, 0.4496], ["Zr", 0.6244, 0.8409, 0.0756], ["Mg", 0.6944, 0.2088, 0.439], ["O", 0.8878, 0.2555, 0.052], ["O", 0.7767, 0.3035, 0.5762], ["Mg", 0.06, 0.6066, 0.6047], ["O", 0.622, 0.1891, 0.9781], ["O", 0.1682, 0.8287, 0.0722]]}, "run_times": ["r²SCAN and HSE06 on the channel's crystal in our DFT code (8 atoms): 49 s on 16 vCPUs (AMD EPYC).", "melt, quench and vibrations of the glass with PET-MAD, 6 runs (113 atoms): 1,947 to 2,046 s each on 4 vCPUs (AMD EPYC).", "r²SCAN relaxation of the glass in our DFT code, 6 runs (113 atoms): 136 to 338 s each on 16 vCPUs (AMD EPYC, Intel Xeon).", "levels of the glass in our DFT code, once with HSE06 and twice with dielectric-dependent PBE0, 6 runs (113 atoms): 216 to 600 s each on 16 vCPUs (AMD EPYC, Intel Xeon).", "melt and quench of the insulator on the channel with PET-MAD, 10 runs (237 atoms): 766 to 2,568 s each on 16 vCPUs (AMD EPYC, Intel Xeon).", "r²SCAN relaxation of the stack in our DFT code, 10 runs (237 atoms): 173 to 738 s each on 16 vCPUs (AMD EPYC, Intel Xeon)."]}